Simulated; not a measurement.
{"formula": "UMn2", "space_group": "Fd-3m", "property": "surface energy and work function", "of": {"face": "(1 1 0)", "termination": "half a plane of Mn, with UMn at 1.29 Å beneath it as cut"}, "method": {"name": "r²SCAN on a slab", "program": "dft", "known_error": "In our r²SCAN tests on four faces of Fe and Ni, work functions were 0.25 to 1.0 eV too low, and Fe's mean surface energy matched measurement; other magnets' are untested."}, "notes": ["The slab was started in the crystal's magnetic order, and no other was tried at the face.", "Its f electrons can settle in other orbitals than the crystal's, which isn't checked directly. In our tests that moved a metal's surface energy by about 0.1 J/m², and made an oxide's far too high.", "The surface stress is rough: in our test on one face of a metal, it went from 0.8 to 1.9 N/m with the mesh and the thickness.", "The moments are sizes, for each element's outermost atoms, however deep those lie. Each is within a sphere whose radius is about 0.4 of its atom's shortest bond, so a change in that bond at the face changes the value by that alone.", "The cut leaves half of one plane on each side, and a face that ends in a whole plane can have very different values.", "The cut breaks 37.0 U–Mn (3.03 Å), 15.9 Mn–Mn (2.58 Å) and 5.3 U–U (3.17 Å) bonds per nm², for the two new faces together.", "The slab is bare and stoichiometric. A learned potential (PET-OMat) chose its cut and starting positions, from which r²SCAN relaxed it. A reconstruction may have been missed, and no other thickness was tried.", "The values leave out spin–orbit coupling.", "The remaining notes are on the crystal's structure and ground state.", "A partly filled 5f shell has several states in r²SCAN, and a calculation can end in one that is up to 0.1 eV per atom above the lowest, with another gap and another ranking of the magnetic orders. In our tests, r²SCAN's volumes for metals with moments on uranium ran from 4% too small to 7% too large.", "DFT can miss strong correlation in the 5f bands of uranium, so the real states at the Fermi level may be quite different.", "r²SCAN can give a metal moments that are too large, or that the real one lacks, and can choose the wrong order.", "r²SCAN's large moments on Mn made several metals' volumes over 5% too large in our tests."], "caution": "The crystal's structure or ground state is in some doubt; see the notes after the results.", "structure": {"origin_choice": 2, "cell": {"a": 7.31}, "sites": [["U", "8a", 0.125, 0.125, 0.125], ["Mn", "16d", 0.5, 0.5, 0.5]], "relaxed_in": "r²SCAN", "starting_structure": "a measured one from the Crystallography Open Database", "slab": {"atoms": 24, "thickness_A": 10.3, "surface_cell": {"a": 5.17, "b": 7.31, "gamma": 90.0}}}, "values": {"surface_energy_J_per_m2": 1.75, "work_function_eV": 3.87, "tensile_surface_stress_averaged_over_directions_N_per_m": 0.3, "outer_atoms_move_out_from_slab_middle_A": {"Mn": 0.05}, "moment_within_spheres_of_topmost_atoms_μB": {"Mn": 3.91, "U": 2.64}, "their_moment_within_spheres_in_the_crystal_μB": {"Mn": 3.0, "U": 2.5}}, "ground_state": {"method": "r²SCAN", "program": "dft", "energy_above_hull_meV_per_atom": 121, "magnetic_order": "ferrimagnetic"}, "notes_on_the_results": {"notes": ["Another cut of this face gives 1.72 J/m², as the mean of its two sides.", "The remaining notes are on the crystal's structure and ground state.", "Its volume ends 8% larger than in the measured structure from which it began, which is beyond the usual error.", "The crystal's relaxation began in space group Imma with 6 atoms in the primitive cell, and ended within 0.03 Å of the higher symmetry of space group Fd-3m.", "The ground state's moments on uranium are the spins alone, without the orbital moments that spin–orbit coupling brings. The real moments on uranium, and their order, may be quite different, and in many such metals they vanish."]}, "run_times": {"this_property": ["The learned potential PET-OMat, first guess at the structure, which DFT may not use (6 atoms): 10 s on 4 vCPUs (AMD EPYC).", "The learned potential PET-OMat, screening and relaxations of candidate slabs, 3 runs (at most 96 atoms): from 67 s (1 face) to 5.7 min (7 faces) on 16 vCPUs (AMD EPYC), summing to 8.5 min.", "r²SCAN relaxation in a fixed cell, 6 runs (spin-polarised, cell with vacuum): from 2.1 min (18 atoms, 49 k-points, 8 steps) to 26 min (36 atoms, 28 k-points, 21 steps) on 16 vCPUs (AMD EPYC), summing to 61 min.", "r²SCAN single point, 9 runs (spin-polarised): from 82 s (12 atoms, 1,152 k-points) to 15 min (36 atoms, 66 k-points, cell with vacuum) on 16 vCPUs (AMD EPYC), summing to 36 min.", "r²SCAN single point, 2 runs (6 atoms, spin-polarised): 2.2 min (2,178 k-points) and 4.2 min (2,288 k-points) on 4 vCPUs (AMD EPYC).", "Together these used 28 vCPU-hours.", "These runs were for 6 cuts of its faces together."]}}